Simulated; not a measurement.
{"material": "amorphous B₄₀Mo₃₄W₁₆Ti₁₀", "nominal_atomic_percent": {"B": 40.0, "Mo": 34.0, "Ti": 10.0, "W": 16.0}, "how_its_cells_were_made": "The learned potential PET-MAD-S 1.6 cooled 6 melts of about 100 atoms (starting temperature 4200 to 4500 K) at 120 K/ps, with its pressure corrected to DFT's, to 45% of their starting temperature, and then to 300 K in a few ps. VASP, in r²SCAN at one k-point, without spin, then relaxed each glass's atoms and volume at 0 K. So fast a quench leaves more disorder than a real glass has, and the composition may really crystallise or unmix.", "cell": "Number 2 of 6. One cell's values scatter about the glass's.", "atoms_in_the_cell": {"B": 40, "Mo": 34, "Ti": 10, "W": 16}, "structure": {"method": "A learned potential's quench, relaxed in r²SCAN by VASP.", "cubic_cell_side_angstrom": 10.665, "positions_angstrom": {"B": [[5.72, 3.67, 3.91], [9.52, 5.41, 1.89], [8.72, 6.81, 2.34], [0.94, 0.82, 1.33], [9.4, 4.88, 6.02], [10.55, 1.76, 6.68], [5.19, 3.41, 9.67], [9.72, 8.24, 2.86], [6.19, 2.38, 5.33], [3.57, 7.78, 3.87], [5.81, 9.76, 8.39], [9.56, 7.35, 8.56], [1.54, 7.23, 0.19], [3.24, 6.47, 2.78], [2.82, 8.17, 10.11], [4.78, 9.78, 2.61], [9.13, 0.53, 6.53], [6.34, 9.67, 6.76], [4.47, 4.81, 8.91], [2.44, 10.49, 6.2], [3.69, 2.98, 9.04], [9.05, 3.85, 4.58], [5.85, 3.07, 2.14], [5.27, 6.36, 9.36], [8.39, 2.89, 8.87], [4.97, 5.08, 6.96], [10.32, 1.33, 2.38], [9.11, 8.65, 9.78], [0.64, 7.97, 1.76], [3.71, 6.04, 6.39], [3.18, 9.83, 10.44], [1.2, 9.63, 5.28], [7.33, 8.62, 5.92], [2.99, 1.27, 5.22], [6.47, 9.37, 2.87], [1.58, 3.98, 3.28], [10.2, 8.23, 7.18], [8.03, 6.04, 0.9], [2.08, 2.99, 9.5], [9.94, 10.44, 9.29]], "Mo": [[8.48, 2.74, 6.54], [9.99, 6.89, 0.19], [4.69, 0.38, 6.41], [7.28, 5.06, 2.82], [4.96, 6.03, 4.58], [5.27, 7.32, 2.29], [6.23, 0.6, 1.63], [3.04, 10.04, 4.09], [7.07, 1.02, 7.8], [0.66, 10.04, 3.06], [3.89, 4.35, 2.63], [7.53, 6.94, 9.47], [2.83, 8.45, 1.68], [6.87, 2.43, 10.47], [7.67, 8.33, 1.15], [4.07, 2.69, 0.75], [0.06, 2.55, 8.71], [0.54, 6.43, 6.66], [1.87, 1.88, 3.36], [9.49, 1.55, 0.31], [0.78, 8.44, 9.02], [0.53, 3.6, 5.6], [7.54, 10.33, 10.16], [3.29, 9.63, 8.27], [5.28, 2.86, 7.5], [5.33, 8.92, 4.78], [2.47, 1.73, 7.45], [1.22, 5.76, 1.99], [3.13, 6.75, 8.48], [2.57, 4.34, 7.58], [4.82, 1.51, 3.66], [8.36, 9.42, 7.75], [0.47, 10.39, 7.26], [1.25, 7.72, 3.96]], "Ti": [[4.7, 0.84, 9.56], [3.86, 3.41, 5.4], [7.67, 2.38, 3.36], [5.65, 7.5, 7.29], [5.12, 8.47, 10.29], [7.02, 4.71, 5.61], [7.35, 0.15, 5.01], [1.33, 3.14, 0.94], [2.25, 5.56, 4.72], [6.0, 5.05, 0.48]], "W": [[1.1, 5.19, 9.64], [10.12, 3.53, 2.75], [7.61, 7.76, 3.97], [2.97, 8.13, 6.09], [9.97, 1.27, 4.59], [8.59, 10.34, 2.68], [3.51, 6.04, 0.41], [8.96, 4.14, 0.12], [1.47, 0.63, 9.87], [9.66, 9.09, 5.19], [6.77, 4.72, 8.47], [9.76, 6.03, 4.18], [9.47, 4.89, 8.26], [10.29, 9.66, 0.72], [8.44, 6.85, 6.65], [3.19, 0.42, 1.48]]}}, "density": {"method": "The volume that VASP's r²SCAN gave after the learned potential's quench.", "known_error": "Against 31 measured amorphous metals it was 3% high on average, and its root-mean-square error in a change was 9%.", "g_per_cm3": 9.74}, "resistivity": {"method": "Calculated by the Kubo–Greenwood formula, in r²SCAN without spin, by our plane-wave PAW DFT code, at 500 eV on a shifted 3×3×3 mesh. The formula's delta function is broadened to a half-width of 0.1 eV at 1/e of its height. The conductivity is averaged over the axes. The structure is VASP's relaxed one, with no thermal motion, so the temperature enters only by the Fermi function. Spin–orbit coupling, localisation beyond the cell, and a real sample's impurities, voids and surfaces are left out.", "known_error": "It narrowly missed our bar on 93 measured amorphous metals with under 40% of Mn, Fe and Co. It was about 10% low on average, and the root-mean-square error of the logarithm was 26% (32% among films), against 53% for one constant. By a split made afterwards, the 71 that are based on transition metals give 21% against 28%, with 83% of clearly different pairs in the right order, where our bar is 85%. All ten that measure over 300 µΩ cm came out at 0.4 to 0.7 of that. Only one of the 93 held nitrogen, and none was a boride or phosphide of an early transition metal.", "at_300_k_microohm_cm": 169.0, "at_other_broadenings_microohm_cm": {"0.05 eV": 189.0, "0.2 eV": 158.0, "0.4 eV": 157.0}, "notes_on_the_results": {"cautions": ["Among the checked alloys that were calculated at 100 to 200 µΩ cm, one constant did as well as this method (22%), so a small difference from another such alloy may not be real."]}}, "density_of_states": {"method": "Our sums over the same levels, in r²SCAN without spin, by our plane-wave PAW DFT code, each broadened by exp(−x²/s²) with s = 0.15 eV, and counting both spins.", "known_error": "It wasn't checked against measurements. A measured Sommerfeld coefficient is larger than the bare one, by the electrons' coupling to vibrations and spins.", "at_the_fermi_level_per_ev_and_atom": 0.47}, "run_times": ["r²SCAN ground state and Kubo–Greenwood sums in our DFT code (100 atoms): 115 s on 16 vCPUs (AMD EPYC)."]}